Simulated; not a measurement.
{"formula": "V2CoRh5", "space_group": "Pbam", "property": "altermagnetism and spin splitting", "method": {"name": "r²SCAN", "program": "dft", "known_error": "Its classing of a given order agreed with a second analysis for all 137 antiferromagnets in our tests, so it is as sure as the calculated order and structure."}, "notes": ["In the calculated order, spins are parallel out to 3.75 Å, and opposed in all of the Co–Co pairs at 5.29 Å and in half at 5.90 Å. The real crystal's pattern can be another.", "The remaining notes are on the crystal's structure and ground state.", "r²SCAN puts the magnetic metals Cr, Fe and Co too low in energy beside many of their compounds, so one that has been made can seem unstable, most of all where that element is among its competing phases.", "r²SCAN can give a metal moments that are too large, or that the real one lacks, and can choose the wrong order."], "values": {"is_altermagnet": false, "largest_spin_moment_within_a_sphere_μB": 1.63, "best_other_order_less_best_altermagnet_meV_per_magnetic_atom": -24}, "structure": {"cell": {"a": 5.291, "b": 10.557, "c": 3.753}, "sites": [["V", "4g", 0.2515, 0.123, 0], ["Co", "2b", 0, 0, 0.5], ["Rh", "2d", 0, 0.5, 0.5], ["Rh", "4g", 0.2332, 0.8804, 0], ["Rh", "4h", 0.0167, 0.2474, 0.5]], "relaxed_in": "r²SCAN", "starting_structure": "a calculated one from the Alexandria database"}, "ground_state": {"method": "r²SCAN", "program": "dft", "energy_above_hull_meV_per_atom": 23, "magnetic_order": "antiferromagnetic"}, "notes_on_the_results": {"notes": ["It isn't an altermagnet, since a translation takes one spin's atoms to the other's, which makes the two spins' bands the same at every k-point. Of the orders that were searched, the best altermagnet lies 24 meV per Co higher."]}}